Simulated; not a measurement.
{"formula": "Li3Sc2PuSe6", "space_group": "C2/m", "property": "Bader charges", "method": {"name": "r²SCAN, with Bader's analysis of the density", "program": "our DFT code", "known_error": "In our tests on over 100 crystals, our DFT code's and VASP's mean charges of an element differed by 0.01 e in the median, and by about 0.3 e at most, in perchlorates, where our DFT code's match a calculation with all the electrons."}, "notes": ["A Bader charge is not an oxidation state: in a salt it's usually smaller, and in an alloy it also counts how the atoms share the space.", "Our own script averages the atoms' charges, and gives any maximum of the density on a bond between two like atoms of a non-metal or metalloid to those atoms.", "The values leave out spin–orbit coupling.", "The remaining notes are on the crystal's structure and ground state.", "A partly filled 5f shell has several states in r²SCAN, and a calculation can end in one that is up to 0.1 eV per atom above the lowest, with another gap and another ranking of the magnetic orders.", "r²SCAN puts the filled 5f levels of plutonium too high and the empty ones too low, so the real gap may be much wider than r²SCAN's.", "With spin–orbit coupling a gap in r²SCAN is usually too narrow, so it needn't be nearer the real one than the gap without.", "r²SCAN can choose the wrong magnetic order, or give one to a crystal that really has none."], "caution": "The crystal's structure or ground state is in some doubt; see the notes after the results.", "values": {"mean_charges_e": {"Li": 0.91, "Sc": 1.81, "Pu": 1.72, "Se": -1.34}, "mean_basin_volumes_Å3": {"Li": 4.0, "Sc": 10.9, "Pu": 20.7, "Se": 34.7}}, "structure": {"cell": {"a": 6.861, "b": 11.95, "c": 6.816, "beta": 109.77}, "sites": [["Li", "2a", 0, 0, 0], ["Li", "4g", 0, 0.3336, 0], ["Sc", "4h", 0, 0.1669, 0.5], ["Pu", "2d", 0, 0.5, 0.5], ["Se", "4i", 0.2314, 0, 0.7469], ["Se", "8j", 0.2431, 0.1759, 0.2555]], "relaxed_in": "r²SCAN", "starting_structure": "a calculated one from the Alexandria database"}, "ground_state": {"method": "r²SCAN", "program": "our DFT code", "energy_above_hull_meV_per_atom": 10, "magnetic_order": "antiferromagnetic", "kind_of_order_is_decided_in_this_method": false}, "notes_on_the_results": {"notes": ["The remaining notes are on the crystal's structure and ground state.", "The ground state's moments on plutonium are the spins alone, without the orbital moments that spin–orbit coupling brings. The real moments on plutonium, and their order, may be quite different, or they may vanish.", "The magnetic order is undecided, since the lowest states are too close to rank with confidence.", "The gap depends on the order: in r²SCAN and on the same k-points, another state, with a net moment of 5.0 μB per formula unit, has a gap that is 0.14 eV narrower.", "The ground state's band edges weren't searched for again with spin–orbit coupling, so its gap with that may be too wide."]}, "run_times": {"this_property": ["Our DFT code, r²SCAN single point with Bader charges (24 atoms, 96 k-points, spin-polarised): 18 min on 16 vCPUs (Intel Xeon)."]}}